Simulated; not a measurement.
{"formula": "K2MnGeF6", "space_group": "R-3", "property": "refractive index and optical absorption", "method": {"name": "r²SCAN+U by independent particles, moved to HSE06's gap, without excitons, local fields, phonons or spin–orbit coupling", "program": "dft", "known_error": "We have no test on magnets, and in our tests on 54 other crystals with direct gaps over 1.2 eV, it missed the refractive index measured below the gap by 3% on average."}, "notes": ["In a magnet one shift for all transitions is crude, and those within an ion's own shell, which colour many such crystals, are missing.", "The onsets share the error of HSE06's gap. We have no test on such salts of divalent manganese, and in our tests on ten ionic halides without moments, to which it gave 4 to 6 eV, HSE06 was 1.1 to 2.6 eV narrower than the measured band gap.", "The remaining notes are on the crystal's structure and ground state.", "In our tests on five chlorides and bromides, the gap in r²SCAN with a U was up to 1.5 eV too narrow. We have tested no fluoride, whose gap may be several eV too narrow.", "r²SCAN+U can choose the wrong magnetic order, or give one to a crystal that really has none."], "structure": {"cell": {"a": 6.083, "c": 14.558}, "sites": [["K", "6c", 0, 0, 0.2487], ["Mn", "3a", 0, 0, 0], ["Ge", "3b", 0, 0, 0.5], ["F", "18f", 0.0105, 0.4478, 0.7488]], "relaxed_in": "r²SCAN+U (U = 1.7 eV on Mn)", "starting_structure": "a calculated one from the Alexandria database"}, "values": {"refractive_index_at_long_wavelengths": 1.6, "electronic_permittivity": 2.56, "refractive_index_at_589_nm": 1.63, "birefringence_at_long_wavelengths": 0.004, "birefringence_at_589_nm": 0.003, "abbe_number": 31, "onset_of_direct_absorption_at_1_per_μm_eV": 5.02, "onset_above_band_gap_eV": 0.37, "onset_of_direct_absorption_at_10_per_μm_eV": 5.4, "direct_absorption_at_589_nm_per_μm": 0, "efficiency_of_an_ideal_solar_cell_0.5_μm_thick_by_direct_absorption_percent": 0.0}, "ground_state": {"method": "r²SCAN+U", "program": "dft", "energy_above_hull_meV_per_atom": 152, "magnetic_order": "antiferromagnetic"}, "notes_on_the_results": {"notes": ["Every transition is moved up by 0.92 eV, which makes the least direct gap 4.86 eV, as in HSE06. The band gap in HSE06 is 4.65 eV, and without phonons nothing is absorbed between the two.", "The transition across r²SCAN+U's least direct gap is forbidden or nearly so: its Kane energy 2|p|²/m is under 0.01 eV. The first transition at that point whose mean Kane energy is 1 eV or more lies 0.70 eV higher.", "The polarisations' onsets lie close together: their spread, from where one reaches 1 per μm to where all do, is 0.06 eV.", "Up to 12 eV, the mean ε₂, smoothed by 0.1 eV, has 5 peaks, of which the lowest in energy and the most prominent are 2.4 at 5.6 eV, 2.7 at 6.2 eV, 1.8 at 10.1 eV and 2.1 at 11.0 eV."]}, "run_times": {"this_property": ["HSE06 single point with band energies (20 atoms, 25 k-points, bands at 4 k-points, spin-polarised): 38 s on 16 vCPUs (AMD EPYC).", "r²SCAN+U single point with independent-particle optics (20 atoms, 200 k-points, 164 bands, k·p interpolation between the k-points, spin-polarised): 91 s on 16 vCPUs (Intel Xeon).", "r²SCAN+U single point with independent-particle optics (20 atoms, 200 k-points, 1 k-point for the optics, 47 empty bands, spin-polarised): 32 s on 16 vCPUs (AMD EPYC).", "Together these used 43 vCPU-minutes."]}}